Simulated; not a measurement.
{"formula": "CsNd2CuSe4", "space_group": "Cmcm", "property": "electric field gradients and quadrupole couplings", "method": {"name": "r²SCAN+rVV10", "program": "our DFT code", "known_error": "In our tests on 74 crystals, 83 quadrupole couplings of various elements lay typically 10% from the measured ones, and within 25% four times in five, though small ones can be far off."}, "notes": ["The gradients are for atoms at rest. Vzz is the tensor's principal value of largest size. A coupling is the size of eQVzz/h, for the isotope's tabulated quadrupole moment Q (Stone, IAEA, INDC(NDS)-0833, 2021). A site's number counts its element's sites in the structure's order.", "Any hyperfine field from the 4f moments of Nd is left out.", "The remaining notes are on the crystal's structure and ground state.", "Nd is calculated as trivalent, with its 4f electrons held in the core, so their moment and levels are left out. Its PAW file is pslibrary's, regenerated with an added f projector that was set by agreement with VASP.", "r²SCAN+rVV10 puts Cu's and Ag's filled d levels too high, so such a compound's gap is typically 0.6 to 1.1 eV too narrow, and can close."], "caution": "Some of these results are doubtful; see the notes after them.", "values": {"sites": {"Cs": {"Vzz_1e21_V_per_m2": -3.97, "asymmetry": 0.35, "isotope": "133Cs", "quadrupole_coupling_size_MHz": 0.329, "highest_NQR_line_MHz": 0.07}, "Nd": {"Vzz_1e21_V_per_m2": null}, "Cu": {"Vzz_1e21_V_per_m2": -2.55, "asymmetry": 0.65, "Vzz_axis": "along a", "isotope": "63Cu", "quadrupole_coupling_size_MHz": 13.6, "highest_NQR_line_MHz": 7.24}, "Se1": {"Vzz_1e21_V_per_m2": -3.47, "asymmetry": 0.84}, "Se2": {"Vzz_1e21_V_per_m2": 11.5, "asymmetry": 0.31}, "Se3": {"Vzz_1e21_V_per_m2": 7.31, "asymmetry": 0.38}}}, "structure": {"cell": {"a": 4.233, "b": 14.82, "c": 14.625}, "sites": [["Cs", "4c", 0, 0.1054, 0.25], ["Nd", "8f", 0, 0.3653, 0.061], ["Cu", "4c", 0, 0.8346, 0.25], ["Se", "4a", 0, 0, 0], ["Se", "4c", 0, 0.4218, 0.25], ["Se", "8f", 0, 0.2603, 0.6118]], "relaxed_in": "r²SCAN+rVV10", "starting_structure": "a calculated one from the Materials Project"}, "ground_state": {"method": "r²SCAN+rVV10", "program": "our DFT code", "energy_above_hull_meV_per_atom": 0, "magnetic_order_without_4f_moments": "none"}, "notes_on_the_results": {"notes": ["In 10²¹ V/m², Vzz comes out as +1.04 (asymmetry 0.29) at Nd. That isn't given as a value, since the 4f electrons are frozen as a round shell, which leaves out their own gradient.", "By Löwdin's projections, Cu's d orbitals hold 9.80 electrons, and dxy + dx²−y² − (dxz + dyz)/2 − dz² is −0.02, with z along the axis of Vzz. These counts move charge from anions to cations, so they compare only between sites with like neighbours, and to about 0.03 electron. A positive imbalance makes Vzz more positive, but uneven p orbitals, which aren't counted, often outweigh it.", "Where the asymmetry is near 1, Vzz's sign and axis say little."]}, "run_times": {"this_property": ["Our DFT code, r²SCAN+rVV10 single point with electric field gradients (16 atoms, 80 k-points): 49 s on 4 vCPUs (AMD EPYC).", "Our DFT code, r²SCAN+rVV10 single point (16 atoms, 80 k-points): 53 s on 4 vCPUs (AMD EPYC).", "Together these used 6.8 vCPU-minutes."]}}